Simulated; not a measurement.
{"formula": "BiScS3", "space_group": "P2_1/m", "property": "point defect", "of": {"defect": "interstitial S"}, "method": {"name": "HSE06 supercell at one k-point, with the atoms held where r²SCAN+rVV10 left them after a search in PBEsol, and corrected for its size", "program": "VASP 6.6.1, with our DFT code for the band gap and the permittivities, and pydefect 0.10.1 for the correction"}, "notes": ["Charges from +4 to −2 were calculated, in a supercell of 50 atoms whose images lie 10.0 Å apart. There, at one mean-value k-point, away from Γ, VASP relaxed 23 defect structures with PBEsol, and then, with r²SCAN+rVV10, the best at each charge that the defect held. A relaxation stops, often at its first step in the second functional, once it is predicted to gain under 4 meV more in the first or 8 meV in the second, and that gain is counted. One that runs out of steps may have up to 50 meV left. The size correction (after Kumagai and Oba) uses a static permittivity of 13 to 47 by axis.", "Only its likeliest places were calculated, so a lower one may have been missed. Only the nearest neighbours are listed, so longer bonds may be left out.", "The remaining notes are on the crystal's structure and ground state.", "Without spin–orbit coupling, the gap in r²SCAN+rVV10 of a compound of Pb, Bi or Po can be far wider than the real one, as it is in PbTe and Bi₂Te₃.", "With spin–orbit coupling a gap in r²SCAN+rVV10 is usually too narrow, so it needn't be nearer the real one than the gap without."], "values": {"host_band_gap_eV": 1.81, "stable_charges": [2, 0, -2], "further_charges_may_be_stable": true, "transition_levels": [{"charges": "+2/0", "above_valence_band_eV": 0.59, "below_conduction_band_eV": 1.22}, {"charges": "0/-2", "above_valence_band_eV": 1.39, "below_conduction_band_eV": 0.42}]}, "structure": {"cell": {"a": 6.365, "b": 3.831, "c": 10.6, "beta": 103.85}, "sites": [["Bi", "2e", 0.1316, 0.25, 0.1599], ["Sc", "2e", 0.2622, 0.25, 0.5174], ["S", "2e", 0.5184, 0.25, 0.3557], ["S", "2e", 0.7262, 0.25, 0.9698], ["S", "2e", 0.9536, 0.25, 0.6301]], "relaxed_in": "r²SCAN+rVV10", "starting_structure": "a calculated one from the Alexandria database"}, "ground_state": {"method": "r²SCAN+rVV10", "program": "our DFT code", "energy_above_hull_meV_per_atom": 50, "magnetic_order": "none"}, "notes_on_the_results": {"notes": ["VASP then ran HSE06 on six of the defect's structures and on the perfect cell, with the atoms held. Those are the states that were stable in r²SCAN or might become so, and the hybrid hasn't tested any other charge. The valence-band top is the perfect cell's highest level, moved by r²SCAN's step from its k-point to the true top, and the gap of 1.8 eV is HSE06's by our DFT code. These values leave out spin–orbit coupling, which narrows the ground state's gap by 0.29 eV.", "As the Fermi level rises through the gap, the defect's charge goes from +2 to 0, then −2. (+2/0) lies 0.59 eV above the valence-band top and 1.22 eV below the conduction-band bottom. It takes more than one electron at once (negative U), and there the charge +1 lies 0.69 eV higher. (0/−2) lies 1.39 eV above the valence-band top and 0.42 eV below the conduction-band bottom. It takes more than one electron at once, and there the charge −1 lies at most 0.42 eV higher (which is what a free electron adds to the charge of 0), so the size of any negative U isn't known.", "Counting from the valence-band top, the study from r²SCAN+rVV10's energies, in the same gap, has (+2/0) at 0.49 eV; (0/−2) at 1.28 eV.", "At a charge of −2, it has 1 Sc at 2.66 Å, 2 Bi at 2.73 Å and 5 S at 2.91 to 3.25 Å. At a charge of 0, it has 1 S at 2.07 Å. At a charge of +2, it has 2 S at 2.04 to 2.06 Å."], "on_the_method": {"known_error": "This sort of defect wasn't checked systematically, but donors' levels deeper than 0.1 eV were 0.3 eV from measured ones on average, and anion vacancies' 0.5 eV."}}, "run_times": {"this_property": ["Our DFT code, r²SCAN single point, 2 runs (10 atoms): 9 s (36 k-points) and 20 s (150 k-points) on 4 vCPUs (AMD EPYC).", "Our DFT code, r²SCAN single point with band energies (10 atoms, 36 k-points, bands at 101 k-points): 8 s on 16 vCPUs (AMD EPYC).", "Our DFT code, r²SCAN single point with band energies, 2 runs (10 atoms, 36 k-points): 10 s (bands at 24 k-points) and 13 s (bands at 10 k-points) on 4 vCPUs (AMD EPYC).", "Our DFT code, HSE06 single point with band energies (10 atoms, 60 k-points, bands at 1 k-point): 2.0 min on 16 vCPUs (AMD EPYC).", "Our DFT code, r²SCAN single point with band energies (10 atoms, 80 k-points, bands at 4 k-points): 11 s on 4 vCPUs (AMD EPYC).", "Our DFT code, r²SCAN DFPT Γ-point phonons, permittivity and Born charges with their ground state (10 atoms, 60 k-points, further k-points of its own for the field's response): 32 s on 16 vCPUs (AMD EPYC).", "pydefect, finite-size charge corrections, 28 runs: 2 to 3 s each on 4 vCPUs (AMD EPYC), summing to 78 s.", "Its runs, timed or not, include those on the perfect crystal, and the semilocal search for the defect's structures."]}}